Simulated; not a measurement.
{"material": "amorphous SiO₂/largely crystalline HfO₂ with an oxide layer of 75% La and 25% Al", "family": "dipole layers between amorphous silica and largely crystalline hafnia", "design": {"dopant": "La", "codopant": "Al", "share": 25}, "added_cations_1e14_per_cm2": {"Al": 1.81, "La": 5.44}, "method": "Learned potentials made this structure. NEP89 quenched the two films, and PET-MAD relaxed them, and then, with every mass set to 25 u, melted the middle of the stack at 5000 K, held it at 3200 K for 4.5 ps, cooled it to 1400 K in 9 ps and then to 100 K, and relaxed it. r²SCAN at 500 eV (PAW, Γ point, dipole correction) then relaxed it for up to 12 steps, towards 0.12 eV/Å. Atoms tagged 0 stayed where the potentials put them, and those tagged 2 moved as one body. The undoped stacks' and crystalline oxides' values were calculated beforehand in the DFT code, with the same PAW files. A threshold shift is the vacuum step of a blank, which is the same stack with a layer of HfO₂, less this stack's.", "check_against_measurements": "This method missed its check: for six elements, differences between mean shifts were 0.32 V off, where 0.25 was allowed and predicting no change gives 0.44. That supports a large change's direction, and not its size. The other quantities are unchecked. Measured with Al alone, in other stacks: +40 mV for each 10¹⁴/cm² (Suarez-Segovia et al., IEEE Electron Device Letters), and +0.12 V for 0.56 nm of its oxide (Zheng et al., IEEE Transactions on Electron Devices, 2022).", "limits": "There is no silicon channel, gate metal or fixed charge, and the layer was put at the interface by hand. The potentials have no explicit long-range electrostatics. PET-MAD's energies favour large dipoles more than r²SCAN's do, so it probably exaggerates differences between layers. The slab's free faces can set its gap. The melt's height is fixed by an assumed volume for each oxide, which the added thickness mostly repeats.", "note": "This is one small glass. Its step scatters from glass to glass by 0.6 to 1.2 V, depending on the layer, so only the mean of many is a prediction. A state's shares are as the DFT code divides it among the atoms, and another division would give other shares.", "zero_of_the_shifts": "The blank only adds HfO₂ to HfO₂, which should shift nothing, yet its vacuum step lies 0.26 ± 0.05 V from that of the stack with no layer, for an unknown cause. So the zero of these shifts is unsure by about that much, and those from the blank were mostly more negative than the measured ones.", "threshold_shift_of_all_cells_V": {"mean": -0.486, "standard_error": 0.073, "cells": 128, "mean_from_the_stack_with_no_layer": -0.221}, "r2SCAN": {"vacuum_step_hafnia_less_silica_eV": -0.683, "slab_gap_eV": 4.197, "highest_filled_state_shares": {"Si": 0.02, "O": 0.95, "Hf": 0.01, "La": 0.01, "Al": 0.0}, "lowest_empty_state_shares": {"Si": 0.0, "O": 0.44, "Hf": 0.4, "La": 0.15, "Al": 0.0}, "threshold_shift_V": 0.286, "largest_force_left_eV_per_angstrom": 0.107, "dopants": {"Al": {"effective_coordination_number": 4.72, "oxygen_bond_angstrom": 1.843, "share_of_its_oxygens_on_Si": 0.4, "share_of_its_oxygens_on_Hf": 0.7}, "La": {"effective_coordination_number": 6.08, "oxygen_bond_angstrom": 2.487, "share_of_its_oxygens_on_Si": 0.45, "share_of_its_oxygens_on_Hf": 0.76}}, "Si_O_Si_bridges": 38, "oxygens_on_one_Si": 20, "O_O_bonds": 0}, "structure_from_the_learned_potentials": {"cell_angstrom": [10.5, 10.5, 30.0], "elements": "Si O O Si Si Si Si O O Si Si O Si O O O O O O Si O O Si O O O O Si O Si O Si O O O O O O Si O O O Si O Si O Si Si O Si O Si Si O O Si O O O O O O O Si O Si O O O O O O O O O O Hf O O O O O O Hf Hf O Hf Hf Hf Hf O Hf O O Hf Hf Hf O O O O O O Hf Hf O O O O O O O Hf O O Hf O O O O O Hf O Hf O O O O O O O Hf O Hf O Hf Hf O O O Hf O Hf Hf O O O O O O O La O La O O Al La O La O La Al La", "tags": "11100111110010101000110110011010100010101011100001110010100110110111010111121121121111111211121121112122112111212211122121112212122112112111221111111111111111111111", "positions_angstrom": [[3.753, 2.042, 14.922], [4.228, 4.824, 10.299], [10.108, 9.47, 12.191], [3.596, 3.694, 6.486], [5.059, 10.08, 8.306], [8.987, 2.763, 11.438], [4.391, 5.3, 11.814], [7.29, 1.328, 14.98], [10.24, 3.421, 10.739], [7.069, 10.269, 14.503], [6.963, 6.134, 8.073], [6.933, 4.547, 8.364], [9.352, 10.149, 10.921], [4.485, 0.013, 5.095], [3.927, 1.802, 13.233], [4.47, 0.942, 7.609], [1.429, 2.378, 12.789], [0.477, 1.61, 7.753], [4.698, 9.013, 7.158], [1.615, 8.083, 6.944], [8.521, 6.471, 11.627], [10.21, 5.768, 9.217], [4.222, 6.594, 6.438], [0.92, 4.429, 17.316], [7.67, 3.356, 10.686], [10.227, 4.294, 7.095], [6.672, 10.283, 8.472], [9.946, 9.653, 13.799], [5.148, 3.089, 14.782], [5.058, 1.201, 6.092], [8.766, 1.126, 11.417], [3.952, 9.093, 5.694], [10.198, 0.018, 9.617], [4.401, 7.62, 5.158], [2.312, 8.982, 5.735], [0.42, 6.954, 6.872], [5.942, 4.928, 12.31], [8.428, 6.353, 7.37], [4.144, 3.358, 9.604], [5.656, 6.439, 7.181], [8.284, 9.032, 10.462], [4.059, 3.789, 8.033], [2.76, 1.668, 12.028], [3.248, 2.465, 10.667], [7.049, 3.189, 9.203], [4.502, 2.638, 5.642], [7.608, 0.792, 7.573], [0.862, 3.185, 7.57], [8.03, 2.126, 8.445], [7.662, 7.568, 10.792], [8.404, 9.344, 14.254], [0.57, 4.68, 10.078], [9.959, 5.845, 7.611], [2.048, 3.235, 6.47], [6.517, 7.809, 11.937], [10.395, 0.1, 8.006], [6.96, 7.004, 9.436], [1.39, 3.783, 8.996], [3.802, 5.15, 5.837], [4.508, 9.704, 9.74], [2.558, 0.119, 11.832], [8.996, 0.065, 7.144], [6.408, 9.742, 15.921], [5.607, 4.201, 15.851], [0.916, 9.347, 7.745], [0.873, 1.738, 14.2], [5.595, 2.596, 9.644], [3.995, 6.873, 12.085], [6.688, 1.162, 6.257], [1.251, 5.398, 11.313], [2.917, 7.122, 7.353], [6.948, 4.816, 15.213], [3.966, 0.046, 20.892], [3.725, 5.304, 20.047], [6.686, 8.366, 20.793], [6.767, 0.329, 24.905], [7.118, 6.307, 13.211], [3.202, 3.708, 18.035], [8.697, 6.105, 23.265], [4.934, 8.454, 19.004], [5.892, 3.347, 17.239], [9.961, 4.065, 22.523], [9.33, 2.47, 19.889], [8.045, 4.049, 19.39], [8.35, 6.059, 16.227], [8.873, 6.227, 14.302], [4.917, 3.78, 19.09], [5.148, 6.89, 20.385], [0.18, 2.41, 21.447], [5.295, 5.905, 23.774], [9.206, 10.06, 20.394], [5.606, 2.398, 22.006], [0.144, 2.973, 14.998], [3.607, 9.497, 23.733], [9.322, 0.602, 18.745], [10.304, 5.983, 21.896], [7.634, 7.683, 22.558], [4.012, 2.74, 20.634], [7.091, 7.184, 17.175], [4.373, 5.287, 15.949], [6.679, 4.907, 24.748], [2.59, 6.422, 17.432], [0.399, 7.606, 23.028], [5.527, 9.948, 23.714], [5.708, 10.083, 19.995], [9.24, 7.677, 21.23], [7.441, 2.772, 22.815], [6.22, 6.172, 21.992], [1.408, 0.965, 20.655], [3.768, 7.612, 21.546], [2.019, 2.568, 22.649], [6.249, 5.337, 19.268], [2.771, 0.64, 22.477], [6.093, 7.976, 23.885], [10.257, 9.392, 18.119], [1.881, 5.221, 18.967], [6.518, 2.861, 20.145], [6.412, 0.361, 22.097], [4.653, 4.192, 22.751], [5.071, 0.983, 18.578], [3.54, 6.637, 24.276], [2.881, 4.129, 21.805], [3.338, 8.454, 14.448], [10.066, 3.018, 16.886], [8.576, 9.363, 23.176], [9.92, 0.897, 22.62], [2.404, 9.291, 16.903], [8.932, 2.492, 24.854], [7.331, 10.286, 18.529], [1.868, 5.731, 22.242], [4.487, 1.383, 23.301], [1.057, 7.889, 17.596], [9.074, 5.391, 20.25], [8.209, 1.021, 23.735], [1.297, 3.887, 20.377], [10.173, 9.405, 22.022], [8.333, 4.148, 23.95], [8.338, 1.873, 17.4], [5.63, 7.047, 14.415], [4.443, 1.045, 16.005], [2.49, 7.764, 23.032], [1.486, 9.695, 22.781], [6.4, 1.088, 16.976], [3.644, 6.435, 14.113], [0.562, 8.899, 14.674], [9.915, 7.005, 16.982], [2.107, 0.82, 14.825], [8.682, 4.474, 17.495], [0.906, 6.951, 19.408], [2.698, 3.132, 15.447], [3.494, 4.687, 13.005], [2.676, 1.095, 18.688], [1.913, 5.744, 14.921], [0.29, 4.99, 13.292], [8.781, 3.315, 12.928], [0.476, 1.553, 17.81], [2.14, 9.535, 15.151], [8.55, 7.921, 19.042], [6.182, 10.437, 13.169], [6.455, 2.44, 12.978], [10.128, 0.743, 14.047], [4.946, 8.05, 16.627], [2.548, 4.692, 16.313], [4.459, 9.236, 11.917]]}, "structure_after_r2SCAN": {"cell_angstrom": [10.5, 10.5, 30.0], "elements": "Si O O Si Si Si Si O O Si Si O Si O O O O O O Si O O Si O O O O Si O Si O Si O O O O O O Si O O O Si O Si O Si Si O Si O Si Si O O Si O O O O O O O Si O Si O O O O O O O O O O Hf O O O O O O Hf Hf O Hf Hf Hf Hf O Hf O O Hf Hf Hf O O O O O O Hf Hf O O O O O O O Hf O O Hf O O O O O Hf O Hf O O O O O O O Hf O Hf O Hf Hf O O O Hf O Hf Hf O O O O O O O La O La O O Al La O La O La Al La", "tags": "11100111110010101000110110011010100010101011100001110010100110110111010111121121121111111211121121112122112111212211122121112212122112112111221111111111111111111111", "positions_angstrom": [[3.676, 2.406, 14.92], [4.247, 4.934, 10.273], [10.077, 9.6, 12.28], [3.596, 3.694, 6.486], [5.059, 10.08, 8.306], [8.975, 2.835, 11.442], [4.371, 5.512, 11.765], [7.203, 1.657, 14.955], [10.212, 3.548, 10.768], [6.986, 10.59, 14.514], [6.963, 6.134, 8.073], [6.933, 4.547, 8.364], [9.394, 10.223, 10.93], [4.485, 0.013, 5.095], [3.867, 2.093, 13.257], [4.47, 0.942, 7.609], [1.377, 2.61, 12.736], [0.477, 1.61, 7.753], [4.698, 9.013, 7.158], [1.615, 8.083, 6.944], [8.509, 6.587, 11.659], [10.222, 5.797, 9.206], [4.222, 6.594, 6.438], [0.765, 4.863, 17.216], [7.66, 3.409, 10.674], [10.227, 4.294, 7.095], [6.672, 10.283, 8.472], [9.875, 9.933, 13.864], [5.08, 3.425, 14.781], [5.058, 1.201, 6.092], [8.8, 1.205, 11.385], [3.952, 9.093, 5.694], [10.267, 0.058, 9.63], [4.401, 7.62, 5.158], [2.312, 8.982, 5.735], [0.42, 6.954, 6.872], [5.937, 5.189, 12.255], [8.428, 6.353, 7.37], [4.152, 3.45, 9.615], [5.656, 6.439, 7.181], [8.39, 9.073, 10.405], [4.059, 3.789, 8.033], [2.721, 1.874, 12.056], [3.23, 2.607, 10.677], [7.044, 3.194, 9.202], [4.502, 2.638, 5.642], [7.608, 0.792, 7.573], [0.862, 3.185, 7.57], [8.03, 2.126, 8.445], [7.682, 7.656, 10.751], [8.33, 9.661, 14.318], [0.601, 4.726, 10.063], [9.959, 5.845, 7.611], [2.048, 3.235, 6.47], [6.522, 8.022, 11.844], [10.395, 0.1, 8.006], [6.983, 7.026, 9.423], [1.39, 3.783, 8.996], [3.802, 5.15, 5.837], [4.481, 9.739, 9.731], [2.551, 0.317, 11.906], [8.996, 0.065, 7.144], [6.272, 10.101, 15.912], [5.492, 4.599, 15.8], [0.916, 9.347, 7.745], [0.792, 2.056, 14.16], [5.582, 2.642, 9.678], [3.921, 7.08, 11.975], [6.688, 1.162, 6.257], [1.284, 5.491, 11.265], [2.917, 7.122, 7.353], [6.821, 5.23, 15.147], [3.788, 0.524, 20.83], [3.547, 5.801, 19.973], [6.52, 8.862, 20.749], [6.594, 0.838, 24.847], [7.014, 6.6, 13.231], [3.057, 4.2, 17.958], [8.524, 6.615, 23.206], [4.784, 8.94, 18.948], [5.783, 3.816, 17.217], [9.788, 4.574, 22.465], [9.169, 2.965, 19.827], [7.885, 4.541, 19.326], [8.236, 6.475, 16.214], [8.789, 6.583, 14.297], [4.76, 4.255, 19.037], [4.981, 7.377, 20.323], [0.012, 2.923, 21.391], [5.121, 6.415, 23.716], [9.058, 10.564, 20.338], [5.427, 2.931, 21.959], [0.061, 3.311, 14.917], [3.434, 10.006, 23.674], [9.202, 1.094, 18.694], [10.129, 6.489, 21.841], [7.46, 8.193, 22.5], [3.837, 3.238, 20.584], [6.936, 7.56, 17.138], [4.24, 5.673, 15.864], [6.506, 5.416, 24.69], [2.418, 6.867, 17.285], [0.226, 8.116, 22.97], [5.354, 10.457, 23.656], [5.551, 10.57, 19.962], [9.072, 8.18, 21.174], [7.268, 3.281, 22.757], [6.05, 6.674, 21.932], [1.241, 1.48, 20.591], [3.602, 8.102, 21.487], [1.846, 3.078, 22.591], [6.065, 5.826, 19.208], [2.598, 1.15, 22.419], [5.919, 8.485, 23.826], [10.14, 9.886, 18.065], [1.724, 5.702, 18.863], [6.368, 3.394, 20.134], [6.239, 0.87, 22.039], [4.48, 4.702, 22.693], [4.969, 1.519, 18.586], [3.367, 7.146, 24.218], [2.703, 4.642, 21.735], [3.218, 8.752, 14.444], [9.937, 3.438, 16.787], [8.402, 9.872, 23.118], [9.746, 1.406, 22.562], [2.347, 9.732, 16.897], [8.758, 3.002, 24.796], [7.192, 10.745, 18.487], [1.694, 6.241, 22.184], [4.314, 1.892, 23.243], [0.908, 8.376, 17.504], [8.906, 5.893, 20.171], [8.036, 1.53, 23.677], [1.121, 4.409, 20.313], [10.001, 9.909, 21.975], [8.16, 4.657, 23.891], [8.213, 2.304, 17.319], [5.491, 7.407, 14.299], [4.332, 1.418, 16.03], [2.317, 8.274, 22.974], [1.312, 10.205, 22.722], [6.285, 1.488, 16.953], [3.505, 6.709, 14.016], [0.476, 9.244, 14.826], [9.725, 7.479, 16.999], [2.02, 1.171, 14.826], [8.559, 4.888, 17.434], [0.808, 7.461, 19.315], [2.61, 3.486, 15.427], [3.531, 4.917, 13.001], [2.555, 1.516, 18.631], [1.768, 6.027, 14.768], [0.048, 5.303, 13.146], [8.722, 3.434, 12.908], [0.357, 2.029, 17.761], [2.091, 9.906, 15.139], [8.384, 8.439, 18.962], [6.144, 10.724, 13.146], [6.374, 2.725, 12.952], [10.068, 1.033, 14.004], [4.777, 8.382, 16.573], [2.398, 5.065, 16.235], [4.442, 9.424, 11.925]]}, "run_times": ["melt and quench of 2 cells with the learned potential PET-MAD, 64 runs (164 atoms): 2,437 to 4,564 s each on 4 vCPUs (AMD EPYC, Intel Xeon).", "r²SCAN relaxation, 128 runs (164 atoms): 139 to 1,220 s each on 16 vCPUs (AMD EPYC, Intel Xeon).", "HSE06 single point, 4 runs (164 atoms): 522 to 1,167 s each on 16 vCPUs (AMD EPYC, Intel Xeon)."]}